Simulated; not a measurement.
{"formula": "AgCu2PS4", "space_group": "Pmn2_1", "property": "point defect", "of": {"defect": "Cu vacancy"}, "method": {"name": "HSE06 supercell at one k-point, with the atoms held where r²SCAN left them after a search in PBEsol, and corrected for its size", "program": "VASP 6.6.1, with our DFT code for the band gap and the permittivities, and pydefect 0.10.1 for the correction", "known_error": "This sort of defect wasn't checked systematically, but donors' levels deeper than 0.1 eV were 0.3 eV from measured ones on average, and anion vacancies' 0.5 eV."}, "notes": ["Charges from +1 to −1 were calculated, in a supercell of 64 atoms whose images lie 11.6 Å apart. There, at one mean-value k-point, away from Γ, VASP relaxed six defect structures with PBEsol, and then, with r²SCAN, the best at each charge that the defect held. A relaxation stops, often at its first step in the second functional, once it is predicted to gain under 4 meV more in the first or 8 meV in the second, and that gain is counted. One that runs out of steps may have up to 50 meV left. The size correction (after Kumagai and Oba) uses a static permittivity of 9.3 to 9.8 by axis.", "The remaining notes are on the crystal's structure and ground state.", "r²SCAN puts Cu's and Ag's filled d levels too high, so such a compound's gap is typically 0.6 to 1.1 eV too narrow, and can close."], "caution": "Some of these results are doubtful; see the notes after them.", "structure": {"cell": {"a": 7.634, "b": 6.267, "c": 6.176}, "sites": [["Ag", "2a", 0, 0.1481, 0], ["Cu", "4b", 0.2486, 0.3189, 0.501], ["P", "2a", 0, 0.813, 0.5087], ["S", "2a", 0, 0.1344, 0.5936], ["S", "2a", 0, 0.7789, 0.1741], ["S", "4b", 0.2204, 0.6624, 0.6334]], "relaxed_in": "r²SCAN", "starting_structure": "a calculated one from the Materials Project"}, "values": {"host_band_gap_eV": 2.42, "stable_charges": [0, -1], "transition_levels": [{"charges": "0/-1", "above_valence_band_eV": 0.11, "below_conduction_band_eV": 2.31, "kind": "shallow acceptor"}]}, "ground_state": {"method": "r²SCAN", "program": "our DFT code", "energy_above_hull_meV_per_atom": 0, "magnetic_order": "none"}, "notes_on_the_results": {"notes": ["VASP then ran HSE06 on two of the defect's structures and on the perfect cell, with the atoms held. Those are the states that were stable in r²SCAN or might become so, and the hybrid hasn't tested any other charge. The valence-band top is the perfect cell's highest level, moved by r²SCAN's step from its k-point to the true top, and the gap of 2.4 eV is HSE06's by our DFT code.", "As the Fermi level rises through the gap, the defect's charge goes from 0 to −1. (0/−1) is shallow: no deeper state of its hole was found, and a hydrogen-like model with a calculated band mass of 0.77 free-electron masses binds it by roughly 0.11 eV. No positive state was found to be stable in the gap.", "Counting from the valence-band top, the study from r²SCAN's energies, in the same gap, has (0/−1) shallow, about 0.11 eV from the valence-band top by a hydrogen-like model.", "At a charge of −1, its 4 nearest S (at first 2.28 to 2.31 Å away) move about 0.05 Å inwards.", "In HSE06 some of the charge is in a band at a charge of 0, so that state is left out.", "These further numbers aren't settled. A state at a charge of 0 isn't counted, since some of the charge is in a band. If it is counted, then by HSE06's own states, at 0 and −1, (0/−1) lies 0.13 eV above the valence-band top. The energy of so spread a hole depends on the cell. At its one k-point, the perfect crystal's highest filled level lies 0.16 eV below the valence-band top, and the hole gains up to 0.11 eV by exchange with itself.", "A shallow level's depth isn't the hybrid's own, since the model takes its mass and permittivity from the study in r²SCAN. HSE06 often makes so wide a gap too narrow, by a few tenths of an eV or, in the widest, by over 2 eV, so levels may lie further from one edge or both than is given, and one just inside the true gap may be missed."]}, "run_times": {"this_property": ["Our DFT code, r²SCAN single point (16 atoms, 36 k-points): 14 s on 4 vCPUs (AMD EPYC).", "Our DFT code, HSE06 single point with band energies (16 atoms, 36 k-points, bands at 4 k-points): 96 s on 16 vCPUs (AMD EPYC).", "Our DFT code, r²SCAN single point with band energies (16 atoms, 64 k-points, bands at 4 k-points): 18 s on 4 vCPUs (AMD EPYC).", "Our DFT code, r²SCAN DFPT Γ-point phonons, permittivity and Born charges with their ground state (16 atoms, 54 k-points, 54-point k-mesh for the density and further k-points of its own for the field's response): 81 s on 16 vCPUs (AMD EPYC).", "pydefect, finite-size charge corrections, 6 runs: 2 s each on 4 vCPUs (Intel Xeon), summing to 12 s.", "Its runs, timed or not, include those on the perfect crystal, and the semilocal search for the defect's structures."]}}